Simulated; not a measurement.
{"formula": "Ga2Br2Cl", "space_group": "P-1", "property": "effective masses", "method": {"name": "r²SCAN+rVV10 without spin–orbit coupling or phonons, as the bare bands' conductivity masses, averaged over each edge's carriers at 300 K", "program": "The DFT code and BoltzTraP2 26.3.1", "known_error": "In our tests against HSE06 with spin–orbit coupling, r²SCAN's mean masses were 8% off for the electrons of 12 semiconductors and 13% off for the holes of nine, which were mostly too light."}, "notes": ["A carrier's mass is the harmonic mean over directions.", "The distance to the next band is the least at one k-point, among the states within 0.1 eV of the edge.", "Coordinates of k are in the reciprocal axes of the conventional cell.", "The remaining notes are on the crystal's structure and ground state.", "The gap of a halide in r²SCAN+rVV10 is typically 25 to 35% too narrow, by our tests."], "caution": "The crystal's structure or ground state is in some doubt; see the notes after the results.", "structure": {"cell": {"a": 5.979, "b": 7.539, "c": 7.093, "alpha": 69.32, "beta": 68.42, "gamma": 79.12}, "sites": [["Ga", "2i", 0.0454, 0.2589, 0.5055], ["Ga", "2i", 0.1162, 0.007, 0.814], ["Br", "2i", 0.3048, 0.5274, 0.3214], ["Br", "2i", 0.5402, -0.0238, 0.751], ["Cl", "2i", 0.0823, 0.7112, 0.7776]], "relaxed_in": "r²SCAN+rVV10", "starting_structure": "a calculated one from the Alexandria database"}, "values": {"electron_mass_mₑ": 0.76, "electron_masses_by_direction_mₑ": {"at 7° from [10−1]": 0.37, "at 8° from the normal to the ac plane": 1.3, "at 12° from [101]": 2.0}, "electron_mass_within_layers_mₑ": 0.88, "electron_density_of_states_mass_mₑ": 0.96, "effective_density_of_conduction_states_at_300_K_per_cm3": 2.4e+19, "conduction_bottom_at": "zone-boundary point k = (0.5, 0, 0.5)", "distance_to_the_next_conduction_band_eV": 1.24, "hole_mass_mₑ": 0.76, "hole_masses_by_direction_mₑ": {"at 5° from [10−1]": 0.35, "at 14° from [1−11]": 1.3, "at 12° from b": 2.9}, "hole_mass_within_layers_mₑ": 0.96, "hole_density_of_states_mass_mₑ": 1.1, "effective_density_of_valence_states_at_300_K_per_cm3": 2.7e+19, "valence_top_at": "zone-boundary point k = (0, 0.5, 0)", "distance_to_the_next_valence_band_eV": 0.74}, "ground_state": {"method": "r²SCAN+rVV10", "program": "dft", "energy_above_hull_meV_per_atom": 18, "magnetic_order": "none"}, "notes_on_the_results": {"notes": ["The remaining notes are on the crystal's structure and ground state.", "The crystal's relaxation moved far from the starting structure."]}, "run_times": {"this_property": ["r²SCAN+rVV10 single point with band energies, 5 runs (10 atoms, 36 k-points): from 9 s (bands at 320 k-points) to 16 s (bands at 284 k-points) on 16 vCPUs, summing to 60 s.", "BoltzTraP2, band interpolation and Boltzmann transport (10 atoms, 2 bands, 613 irreducible k-points): 6 s on 4 vCPUs (Intel Xeon).", "Together these used 16 vCPU-minutes."]}}